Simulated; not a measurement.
{"material": "KNbO₃/SrZr₀.₅Sn₀.₅O₃ on SrZr₀.₅Sn₀.₅O₃(001)", "family": "junctions of perovskite oxides", "design": {"substrate": "SrZr0.5Sn0.5O3", "face": "001", "first": "KNbO3", "second": "SrZr0.5Sn0.5O3"}, "junction": "KNbO₃/SrZr₀.₅Sn₀.₅O₃ on SrZr₀.₅Sn₀.₅O₃(001)", "structure": "perovskite", "substrate": "SrZr₀.₅Sn₀.₅O₃", "face": "(001)", "method": {"program": "dft", "version": "0.2.0 for most permittivities and relaxations of superlattices", "settings": "PAW at 520 eV. Each layer is relaxed in r²SCAN as a strained bulk crystal. Its band edges are those of a dielectric-dependent hybrid, which is PBE0 with its share of exact exchange set once to the inverse of the layer's electronic permittivity in r²SCAN. r²SCAN adds the shifts from a finer k-mesh and from spin–orbit coupling. The potentials at the atoms of an r²SCAN superlattice line up the two layers, whose middles are held while the interfaces relax, and the barriers are the mean of its two interfaces'."}, "check_against_measurements": {"summary": "The barrier for holes was compared with five measured junctions (Schafranek et al., 2011; Treske et al., 2015; Baniecki et al., 2017; Kim et al., 2019; Hoffmann et al., 2026), which are too few for a verdict. Two of the five are photoemission values that their authors think 0.3 and 0.4 eV too small, and two more junctions were left out since laboratories disagree. Its mean error was 0.58 eV in a value, more than the measured values' mean size of 0.34 eV, and 0.43 eV in a change between two junctions, which beats predicting no change (0.73 eV) only through one of the five. Two barriers calculated as 1.1 eV were measured as 0.16 and 0.30 eV, and one calculated as −0.54 eV as 0.15 eV. HSE06, which hadn't been chosen beforehand, did better on the same five, with 0.37 eV in a value and 0.16 eV in a change. The barrier for electrons did worse than predicting no change, with a mean error of 1.2 eV on six junctions, whose values were derived from valence offsets and gaps, or from tunnelling fits that their authors call underestimates (Kim et al., 2017 and 2019; Cho et al., 2021). Alloys and the gaps are unchecked.", "properties": {"barrier for holes": {"bar": "missed, with too few cases, an error in a change of 0.43 eV, against a bar of 0.35 and 0.73 for predicting no change, and an error in a value of 0.58 eV, against a bar of 0.17", "least_change_taken_as_resolved": "0.75 eV"}}, "failed": {"barrier for electrons": "an error in a change of 0.83 eV, against a bar of 0.13 and 0.27 for predicting no change"}}, "warnings": "An alloy is one small ordered cell, the interfaces are undoped, and the atoms don't vibrate. Whether a layer could be grown, or would relax its strain, separate or take another structure, is untested. Each bulk layer keeps a centre of inversion, so a ferroelectric is calculated unpolarised. The superlattice's free planes can polarise. In five junctions with a titanate, barring their moves in the plane changed the r²SCAN line-up by up to 0.05 eV. Relaxed in the DFT code's r²SCAN, eleven alloys' lattice constants lay from 0.1% below to 0.8% above the interpolated ones, so an alloy's strains can be out by that much. Two B cations in equal amounts are in rock-salt order, whose gap may be far from a random alloy's. The layers share an AO plane at one interface and a BO₂ plane at the other, and the barriers are the mean of the two. Those planes leave no charge even where the cations' valences differ, so any electron gas is left out.", "definitions": "The barrier for electrons is the second layer's conduction edge less the first's, and that for holes is the first's valence edge less the second's. Of the four methods, the last is the result, and the only one that the check against measurements speaks of. The substrate only sets the lattice in the plane. Strain is positive under tension, against a lattice that in an alloy is interpolated linearly between calculated ones.", "barriers_from_the_first_layer_into_the_second_eV": {"r²SCAN": {"electrons": 2.749, "holes": 0.312}, "HSE06": {"electrons": 2.865, "holes": 0.398}, "dielectric-dependent hybrid": {"electrons": 3.07, "holes": 0.857}, "that hybrid with spin–orbit coupling": {"electrons": 3.106, "holes": 0.859}}, "calculated_alignment": "straddling (type I)", "layers": [{"material": "KNbO₃", "is_an_ordered_model_of_an_alloy": false, "strains_along_the_cell_vectors_in_the_plane_percent": [2.05, 2.05], "principal_strains_in_the_plane_percent": [2.05, 2.05], "strain_along_the_growth_percent": -0.74, "mean_bonds_A": {"Nb–O": 2.021}, "mean_B_O_B_angles_degrees": {"in the plane": 180.0, "across the plane": 180.0}, "electronic_permittivity_r2scan": 5.85, "share_of_exact_exchange": 0.171, "orbitals_of_the_edges_r2scan": {"valence": {"O 2p": 1.0}, "conduction": {"Nb 4d": 1.0}}, "gap_eV": {"r²SCAN": 1.819, "HSE06": 2.684, "dielectric-dependent hybrid": 2.773, "that hybrid with spin–orbit coupling": 2.738}, "structure_before_relaxing_A": {"symbols": ["O", "O", "O", "O", "O", "O", "O", "O", "O", "O", "O", "O", "Nb", "Nb", "Nb", "Nb", "K", "K", "K", "K"], "cell": [[5.768, 0.0, 0.0], [0.0, 5.768, 0.0], [0.0, 0.0, 7.895172]], "positions": [[1.2978, 1.5862, -0.197407], [4.1818, 1.2978, 0.197407], [1.5862, 4.4702, -0.197407], [4.4702, 4.1818, 0.197407], [0.288359, 0.0, 1.973793], [2.595641, 2.884, 1.973793], [1.2978, 1.5862, 4.144994], [4.1818, 1.2978, 3.750179], [1.5862, 4.4702, 4.144994], [4.4702, 4.1818, 3.750179], [-0.288359, 0.0, 5.921379], [3.172359, 2.884, 5.921379], [0.0, 0.0, 0.0], [2.884, 2.884, 0.0], [0.0, 0.0, 3.947586], [2.884, 2.884, 3.947586], [2.884, 0.0, 1.973793], [0.0, 2.884, 1.973793], [2.884, 0.0, 5.921379], [0.0, 2.884, 5.921379]]}, "structure_after_relaxing_A": {"symbols": ["O", "O", "O", "O", "O", "O", "O", "O", "O", "O", "O", "O", "Nb", "Nb", "Nb", "Nb", "K", "K", "K", "K"], "cell": [[5.768, 0.0, 0.0], [0.0, 5.768, 0.0], [0.0, 0.0, 7.9332]], "positions": [[1.442002, 1.441998, 7.933158], [4.326002, 1.442002, 4.2e-05], [1.441998, 4.325998, 7.933158], [4.325998, 4.326002, 4.2e-05], [8e-05, 2.1e-05, 1.9833], [2.88392, 2.884021, 1.9833], [1.442002, 1.441998, 3.966642], [4.326002, 1.442002, 3.966558], [1.441998, 4.325998, 3.966642], [4.325998, 4.326002, 3.966558], [5.76792, -2.1e-05, 5.9499], [2.88408, 2.883979, 5.9499], [0.0, 0.0, 0.0], [2.884, 2.884, 0.0], [0.0, 0.0, 3.9666], [2.884, 2.884, 3.9666], [2.883988, 4.3e-05, 1.9833], [1.2e-05, 2.884043, 1.9833], [2.884012, -4.3e-05, 5.9499], [-1.2e-05, 2.883957, 5.9499]]}}, {"material": "SrZr₀.₅Sn₀.₅O₃", "is_an_ordered_model_of_an_alloy": true, "strains_along_the_cell_vectors_in_the_plane_percent": [0.0, 0.0], "principal_strains_in_the_plane_percent": [0.0, 0.0], "strain_along_the_growth_percent": -0.05, "mean_bonds_A": {"Zr–O": 2.089, "Sn–O": 2.063}, "mean_B_O_B_angles_degrees": {"in the plane": 158.5, "across the plane": 158.0}, "electronic_permittivity_r2scan": 4.01, "share_of_exact_exchange": 0.249, "orbitals_of_the_edges_r2scan": {"valence": {"O 2p": 0.987}, "conduction": {"O 2s": 0.121, "O 2p": 0.113, "Zr 5s": 0.013, "Zr 4d": 0.431, "Sn 5s": 0.32}}, "gap_eV": {"r²SCAN": 4.879, "HSE06": 5.948, "dielectric-dependent hybrid": 6.7, "that hybrid with spin–orbit coupling": 6.703}, "structure_before_relaxing_A": {"symbols": ["O", "O", "O", "O", "O", "O", "O", "O", "O", "O", "O", "O", "Zr", "Sn", "Sn", "Zr", "Sr", "Sr", "Sr", "Sr"], "cell": [[5.768, 0.0, 0.0], [0.0, 5.768, 0.0], [0.0, 0.0, 8.157]], "positions": [[1.2978, 1.5862, -0.20393], [4.1818, 1.2978, 0.20393], [1.5862, 4.4702, -0.20393], [4.4702, 4.1818, 0.20393], [0.288394, 0.0, 2.03925], [2.595606, 2.884, 2.03925], [1.2978, 1.5862, 4.28243], [4.1818, 1.2978, 3.87457], [1.5862, 4.4702, 4.28243], [4.4702, 4.1818, 3.87457], [-0.288394, 0.0, 6.11775], [3.172394, 2.884, 6.11775], [0.0, 0.0, 0.0], [2.884, 2.884, 0.0], [0.0, 0.0, 4.0785], [2.884, 2.884, 4.0785], [2.884, 0.0, 2.03925], [0.0, 2.884, 2.03925], [2.884, 0.0, 6.11775], [0.0, 2.884, 6.11775]]}, "structure_after_relaxing_A": {"symbols": ["O", "O", "O", "O", "O", "O", "O", "O", "O", "O", "O", "O", "Zr", "Sn", "Sn", "Zr", "Sr", "Sr", "Sr", "Sr"], "cell": [[5.768, 0.0, 0.0], [0.0, 5.768, 0.0], [-0.006805, 0.0, 8.152846]], "positions": [[1.263969, 1.632465, 7.862575], [4.131867, 1.267643, 0.286147], [1.629328, 4.500357, 7.8667], [4.497226, 4.135535, 0.290272], [0.38661, 0.079028, 2.051877], [2.493987, 2.963028, 2.024547], [1.244465, 1.616357, 4.36257], [4.151371, 1.251535, 3.786151], [1.609824, 4.516465, 4.366695], [4.51673, 4.151643, 3.790277], [5.374585, -0.079028, 6.10097], [3.267208, 2.804972, 6.1283], [-0.0, -0.0, 0.0], [2.884, 2.884, -0.0], [-0.003402, -0.0, 4.076423], [2.880598, 2.884, 4.076423], [2.913039, -0.14629, 2.034009], [-0.032441, 2.73771, 2.042415], [2.848156, 0.14629, 6.118838], [0.025637, 3.03029, 6.110432]]}}], "superlattice": {"thicknesses_A": {"KNbO₃": 21.8, "SrZr₀.₅Sn₀.₅O₃": 26.5}, "atoms_held": [1, 3, 6, 8, 11, 14, 17, 20, 23, 26, 29, 31, 34, 36, 39, 42, 45, 48, 51, 53, 56, 59, 63, 66, 70, 73, 76, 79, 82, 85, 89, 92, 95, 98, 102, 105, 108, 111, 115, 118], "structure_before_relaxing_A": {"symbols": ["O", "O", "O", "O", "O", "O", "O", "O", "O", "O", "O", "O", "O", "O", "O", "O", "O", "O", "O", "O", "O", "O", "O", "O", "O", "O", "O", "O", "O", "O", "O", "O", "O", "Nb", "Nb", "Nb", "Nb", "Nb", "Nb", "Nb", "Nb", "Nb", "Nb", "Nb", "K", "K", "K", "K", "K", "K", "K", "K", "K", "K", "K", "O", "O", "O", "O", "O", "O", "O", "O", "O", "O", "O", "O", "O", "O", "O", "O", "O", "O", "O", "O", "O", "O", "O", "O", "O", "O", "O", "O", "O", "O", "O", "O", "O", "O", "O", "O", "O", "O", "O", "Zr", "Zr", "Zr", "Sn", "Sn", "Sn", "Sn", "Sn", "Sn", "Sn", "Zr", "Zr", "Zr", "Sr", "Sr", "Sr", "Sr", "Sr", "Sr", "Sr", "Sr", "Sr", "Sr", "Sr", "Sr", "Sr"], "cell": [[5.768, 0.0, 0.0], [0.0, 5.768, 0.0], [-0.022116, 0.0, 48.31305]], "positions": [[1.419886, 1.441998, 48.313008], [1.442002, 1.441998, 7.933158], [1.442002, 1.441998, 15.866358], [4.326002, 1.442002, 7.933242], [4.326002, 1.442002, 15.866442], [1.419882, 4.325998, 48.313008], [1.441998, 4.325998, 7.933158], [1.441998, 4.325998, 15.866358], [4.325998, 4.326002, 7.933242], [4.325998, 4.326002, 15.866442], [8e-05, 2.1e-05, 1.9833], [8e-05, 2.1e-05, 9.9165], [8e-05, 2.1e-05, 17.8497], [2.88392, 2.884021, 1.9833], [2.88392, 2.884021, 9.9165], [2.88392, 2.884021, 17.8497], [1.442002, 1.441998, 3.966642], [1.442002, 1.441998, 11.899842], [1.442002, 1.441998, 19.833042], [4.326002, 1.442002, 3.966558], [4.326002, 1.442002, 11.899758], [4.326002, 1.442002, 19.832958], [1.441998, 4.325998, 3.966642], [1.441998, 4.325998, 11.899842], [1.441998, 4.325998, 19.833042], [4.325998, 4.326002, 3.966558], [4.325998, 4.326002, 11.899758], [4.325998, 4.326002, 19.832958], [-8e-05, 5.767979, 5.9499], [-8e-05, 5.767979, 13.8831], [2.88408, 2.883979, 5.9499], [2.88408, 2.883979, 13.8831], [2.88408, 2.883979, 21.8163], [-0.0, -0.0, -0.0], [-0.0, -0.0, 7.9332], [-0.0, -0.0, 15.8664], [2.884, 2.884, 7.9332], [2.884, 2.884, 15.8664], [-0.0, -0.0, 3.9666], [-0.0, -0.0, 11.8998], [-0.0, -0.0, 19.833], [2.884, 2.884, 3.9666], [2.884, 2.884, 11.8998], [2.884, 2.884, 19.833], [2.883988, 4.3e-05, 1.9833], [2.883988, 4.3e-05, 9.9165], [2.883988, 4.3e-05, 17.8497], [1.2e-05, 2.884043, 1.9833], [1.2e-05, 2.884043, 9.9165], [1.2e-05, 2.884043, 17.8497], [2.884012, 5.767957, 5.9499], [2.884012, 5.767957, 13.8831], [-1.2e-05, 2.883957, 5.9499], [-1.2e-05, 2.883957, 13.8831], [-1.2e-05, 2.883957, 21.8163], [1.269073, 1.632465, 23.56424], [1.262268, 1.632465, 31.717086], [1.255463, 1.632465, 39.869932], [4.130166, 1.267643, 24.140658], [4.123361, 1.267643, 32.293504], [4.116556, 1.267643, 40.44635], [4.131867, 1.267643, 0.286147], [1.634432, 4.500357, 23.568365], [1.627627, 4.500357, 31.721211], [1.620822, 4.500357, 39.874057], [4.495525, 4.135535, 24.144783], [4.48872, 4.135535, 32.297629], [4.481915, 4.135535, 40.450475], [4.497226, 4.135535, 0.290272], [0.384909, 0.079028, 25.906388], [0.378104, 0.079028, 34.059234], [0.371299, 0.079028, 42.21208], [2.492286, 2.963028, 25.879058], [2.485481, 2.963028, 34.031904], [2.478676, 2.963028, 42.18475], [1.242764, 1.616357, 28.217081], [1.235959, 1.616357, 36.369927], [1.229154, 1.616357, 44.522773], [4.14967, 1.251535, 27.640662], [4.142865, 1.251535, 35.793508], [4.13606, 1.251535, 43.946354], [1.608123, 4.516465, 28.221206], [1.601318, 4.516465, 36.374052], [1.594513, 4.516465, 44.526898], [4.515029, 4.151643, 27.644788], [4.508224, 4.151643, 35.797634], [4.501419, 4.151643, 43.95048], [5.379689, 5.688972, 21.802635], [5.372884, 5.688972, 29.955481], [5.366079, 5.688972, 38.108327], [5.359274, 5.688972, 46.261173], [3.265507, 2.804972, 29.982811], [3.258702, 2.804972, 38.135657], [3.251897, 2.804972, 46.288503], [-0.001701, -0.0, 23.854511], [-0.008506, -0.0, 32.007357], [-0.015311, -0.0, 40.160203], [2.882299, 2.884, 23.854511], [2.875494, 2.884, 32.007357], [2.868689, 2.884, 40.160203], [2.884, 2.884, -0.0], [-0.005103, -0.0, 27.930934], [-0.011908, -0.0, 36.08378], [-0.018713, -0.0, 44.236626], [2.878897, 2.884, 27.930934], [2.872092, 2.884, 36.08378], [2.865287, 2.884, 44.236626], [2.911338, 5.62171, 25.88852], [2.904533, 5.62171, 34.041366], [2.897728, 5.62171, 42.194212], [5.733858, 2.73771, 25.896926], [5.727053, 2.73771, 34.049772], [5.720248, 2.73771, 42.202618], [2.85326, 0.14629, 21.820503], [2.846455, 0.14629, 29.973349], [2.83965, 0.14629, 38.126195], [2.832845, 0.14629, 46.279041], [0.023936, 3.03029, 29.964943], [0.017131, 3.03029, 38.117789], [0.010326, 3.03029, 46.270635]]}, "structure_after_relaxing_A": {"symbols": ["O", "O", "O", "O", "O", "O", "O", "O", "O", "O", "O", "O", "O", "O", "O", "O", "O", "O", "O", "O", "O", "O", "O", "O", "O", "O", "O", "O", "O", "O", "O", "O", "O", "Nb", "Nb", "Nb", "Nb", "Nb", "Nb", "Nb", "Nb", "Nb", "Nb", "Nb", "K", "K", "K", "K", "K", "K", "K", "K", "K", "K", "K", "O", "O", "O", "O", "O", "O", "O", "O", "O", "O", "O", "O", "O", "O", "O", "O", "O", "O", "O", "O", "O", "O", "O", "O", "O", "O", "O", "O", "O", "O", "O", "O", "O", "O", "O", "O", "O", "O", "O", "Zr", "Zr", "Zr", "Sn", "Sn", "Sn", "Sn", "Sn", "Sn", "Sn", "Zr", "Zr", "Zr", "Sr", "Sr", "Sr", "Sr", "Sr", "Sr", "Sr", "Sr", "Sr", "Sr", "Sr", "Sr", "Sr"], "cell": [[5.768, 0.0, 0.0], [0.0, 5.768, 0.0], [-0.022116, 0.0, 48.31305]], "positions": [[1.39366, 1.4091, 48.09143], [1.442002, 1.441998, 7.933158], [1.406087, 1.415484, 15.858494], [4.326002, 1.442002, 7.933242], [4.292002, 1.470475, 15.879818], [1.392646, 4.363356, 48.085581], [1.441998, 4.325998, 7.933158], [1.406625, 4.352822, 15.855382], [4.325998, 4.326002, 7.933242], [4.291675, 4.299528, 15.876944], [0.054112, -0.00051, 1.960218], [8e-05, 2.1e-05, 9.9165], [-0.013142, -0.005714, 17.849921], [2.784945, 2.883959, 2.026843], [2.88392, 2.884021, 9.9165], [2.795574, 2.888547, 17.839063], [1.40428, 1.412677, 3.995238], [1.442002, 1.441998, 11.899842], [1.443931, 1.393332, 19.914126], [4.297871, 1.466125, 3.950406], [4.326002, 1.442002, 11.899758], [4.290625, 1.457166, 19.758933], [1.405113, 4.35849, 3.996131], [1.441998, 4.325998, 11.899842], [1.440589, 4.375635, 19.920162], [4.297551, 4.304979, 3.950719], [4.325998, 4.326002, 11.899758], [4.276317, 4.329801, 19.780596], [-0.034104, 5.76907, 5.955083], [-8e-05, 5.767979, 13.8831], [2.870623, 2.884251, 5.953036], [2.88408, 2.883979, 13.8831], [3.008497, 2.840064, 21.758894], [-0.031052, 0.01623, -0.002217], [0.0, 0.0, 7.9332], [0.185123, -0.000146, 15.863991], [2.884, 2.884, 7.9332], [3.064674, 2.885208, 15.870335], [0.186166, 0.002084, 3.980975], [0.0, 0.0, 11.8998], [0.163974, 0.005479, 19.833867], [3.068564, 2.886007, 3.953706], [2.884, 2.884, 11.8998], [3.071834, 2.892606, 19.826213], [2.93024, 0.004879, 1.984302], [2.883988, 4.3e-05, 9.9165], [2.972941, 0.003481, 17.820614], [0.050261, 2.892475, 1.97993], [1.2e-05, 2.884043, 9.9165], [0.098392, 2.885945, 17.844072], [2.934224, 5.768797, 5.971883], [2.884012, 5.767957, 13.8831], [0.044749, 2.884565, 5.973627], [-1.2e-05, 2.883957, 13.8831], [0.060483, 2.90883, 21.845608], [1.368006, 1.540774, 23.705405], [1.262268, 1.632465, 31.717086], [1.250973, 1.635777, 39.882486], [4.180983, 1.295508, 24.038294], [4.123361, 1.267643, 32.293504], [4.109677, 1.260519, 40.446664], [4.375668, 1.424335, 0.00894], [1.670943, 4.507725, 23.632388], [1.627627, 4.500357, 31.721211], [1.624549, 4.503168, 39.885509], [4.456422, 4.18276, 24.078976], [4.48872, 4.135535, 32.297629], [4.487238, 4.128307, 40.450637], [4.356654, 4.367472, 0.003118], [0.34047, 0.039643, 25.909626], [0.378104, 0.079028, 34.059234], [0.34161, 0.070786, 42.216446], [2.536681, 2.965537, 25.886049], [2.485481, 2.963028, 34.031904], [2.505297, 2.95708, 42.190792], [1.23524, 1.622198, 28.19272], [1.235959, 1.616357, 36.369927], [1.1785, 1.658678, 44.479029], [4.142159, 1.239654, 27.641662], [4.142865, 1.251535, 35.793508], [4.105468, 1.21077, 44.023885], [1.617286, 4.524147, 28.217263], [1.601318, 4.516465, 36.374052], [1.641178, 4.560009, 44.486737], [4.535978, 4.132427, 27.665495], [4.508224, 4.151643, 35.797634], [4.534738, 4.117615, 44.03583], [5.529872, 5.768049, 21.729684], [5.37567, 5.693936, 29.958837], [5.366079, 5.688972, 38.108327], [5.495358, 5.735593, 46.297453], [3.263127, 2.799185, 29.98539], [3.258702, 2.804972, 38.135657], [3.120989, 2.838376, 46.300405], [0.051132, -0.019227, 23.867849], [-0.008506, 0.0, 32.007357], [-0.0202, -0.000917, 40.16006], [2.884803, 2.879943, 23.858293], [2.875494, 2.884, 32.007357], [2.871312, 2.882957, 40.160271], [2.883831, 2.897802, 0.004004], [-0.008626, -0.00194, 27.936995], [-0.011908, 0.0, 36.08378], [-0.005076, -0.007743, 44.243954], [2.8873, 2.889841, 27.93143], [2.872092, 2.884, 36.08378], [2.845002, 2.871811, 44.245583], [2.9079, 5.654838, 25.851152], [2.904533, 5.62171, 34.041366], [2.890506, 5.619904, 42.20956], [5.747675, 2.750326, 25.87517], [5.727053, 2.73771, 34.049772], [5.724012, 2.738508, 42.218712], [2.964577, 0.065921, 21.86807], [2.846645, 0.149522, 29.969869], [2.83965, 0.14629, 38.126195], [2.867519, 0.055199, 46.336454], [0.025369, 3.028744, 29.957924], [0.017131, 3.03029, 38.117789], [-0.038293, 2.951675, 46.332965]]}}, "run_times": ["r²SCAN relaxation of a strained layer in the DFT code, 4 runs (20 atoms): 47 to 73 s each on 16 vCPUs (AMD EPYC, Intel Xeon).", "r²SCAN bands and permittivity of a strained layer in the DFT code (20 atoms): 342 s on 16 vCPUs (Intel Xeon).", "r²SCAN, HSE06, dielectric-dependent hybrid and spin–orbit levels of a strained layer in the DFT code, 2 runs (20 atoms): 93 to 115 s each on 16 vCPUs (AMD EPYC).", "r²SCAN bands and permittivity of a strained layer in the DFT code (20 atoms): 128 s on 16 vCPUs (Intel Xeon).", "r²SCAN relaxation of the superlattice (120 atoms): 351 s on 16 vCPUs (Intel Xeon)."]}